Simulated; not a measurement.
{"formula": "La5Y3O12", "space_group": "I2_12_12_1", "property": "second-order optical susceptibility", "method": {"name": "r²SCAN perturbation theory to third order, for the electrons at low frequency with the ions held", "program": "The DFT code, with our own scripts for the figures over directions", "known_error": "In our tests on 17 crystals with gaps over 1.5 eV in r²SCAN, a main entry was typically 15% from the one measured with infrared light and at worst 3 times it, in NaNO₂, and small entries were far rougher."}, "notes": ["The response has local fields but no excitons, and keeps r²SCAN's own gap, which is about 3.6 eV on its k-mesh, though a mesh can miss the band edges.", "d is half of χ⁽²⁾, in Voigt's notation with x, y and z along a, b and c. Symmetry, and Kleinman's at low frequency, gives the entries that aren't listed, and all change sign in the inverted crystal.", "A powder's d is Kurtz and Perry's root mean square over orientations, which ignores phase matching. The largest d is a size, without its sign.", "Miller's ratio is the powder's d over the cube of the mean linear susceptibility.", "A direction in square brackets is a lattice vector's.", "The remaining notes are on the crystal's structure and ground state.", "The gap in r²SCAN is typically 20 to 30% too narrow, by our tests."], "structure": {"cell": {"a": 11.066, "b": 11.075, "c": 11.144}, "sites": [["La", "4a", 0.2182, 0, 0.25], ["La", "4a", 0.7222, 0, 0.25], ["La", "4b", 0.25, 0.7813, 0], ["La", "4c", 0, 0.25, 0.2144], ["La", "4c", 0, 0.25, 0.7217], ["Y", "4b", 0.25, 0.2848, 0], ["Y", "8d", 0.0003, 0.0039, 0.9976], ["O", "8d", 0.0932, 0.1317, 0.3735], ["O", "8d", 0.1038, 0.3591, 0.8761], ["O", "8d", 0.126, 0.0945, 0.6355], ["O", "8d", 0.1281, 0.4026, 0.1291], ["O", "8d", 0.1346, 0.3746, 0.5964], ["O", "8d", 0.14, 0.1333, 0.0901]], "relaxed_in": "r²SCAN", "starting_structure": "a guess, made by putting other elements into another crystal's structure, and relaxing or resizing it with learned potentials"}, "values": {"powder_d_pm_per_V": 0.44, "largest_d_with_pump_and_harmonic_polarised_alike_pm_per_V": 0.6, "light_polarised_for_that_d": "along [111]", "d_pm_per_V": {"d14": -0.52}, "refractive_indices_for_light_polarised": {"along a": 1.985, "along b": 1.98, "along c": 1.984}, "miller_ratio_pm_per_V": 0.017}, "ground_state": {"method": "r²SCAN", "program": "dft", "energy_above_hull_meV_per_atom": 28, "magnetic_order": "none"}, "run_times": {"this_property": ["r²SCAN DFPT Raman tensors and χ⁽²⁾ with their ground state (40 atoms, 2×2×2 k-mesh, further k-points of its own for the field's response): 3.2 min on 16 vCPUs (Intel Xeon)."]}}